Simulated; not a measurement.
{"formula": "Ta3Sn", "space_group": "Pm-3n", "property": "core-level binding energy in X-ray photoemission", "of": {"line": "Sn 3d5/2"}, "method": {"name": "HSE06 without the valence electrons' spin–orbit coupling, with a core electron lifted to the Fermi level on one atom in a supercell of 32 atoms, and the valence electrons relaxed (ΔSCF)", "program": "dft", "known_error": "In our tests without moments, this calculation in HSE06 put 15 measured lines of elements past Ti too low by 0.4 to 2.8 eV, so only differences between one element's crystals should be set against measurements."}, "notes": ["The energies are the calculation's own, with no measured line to set their scale. In the supercell, the DFT code's search for a lower state of the electrons was off. Satellites, vibrations and surfaces are left out."], "values": {"binding_energy_from_the_fermi_level_eV": 481.77, "counted_from": "the Fermi level"}, "structure": {"cell": {"a": 5.293}, "sites": [["Ta", "6c", 0.25, 0, 0.5], ["Sn", "2a", 0, 0, 0]], "relaxed_in": "r²SCAN", "starting_structure": "a measured one from the Crystallography Open Database"}, "ground_state": {"method": "r²SCAN", "program": "dft", "energy_above_hull_meV_per_atom": 0, "magnetic_order": "none"}, "notes_on_the_results": {"notes": ["The same calculation in plain r²SCAN gives 484.35 eV. Part of that difference is the core's own, and alike in all of the element's crystals."]}, "run_times": {"this_property": ["HSE06 single point (8 atoms, 256 k-points): 31 s on 16 vCPUs (AMD EPYC).", "HSE06 ΔSCF core-level binding energy from a ground state and a spin-polarised core-hole run (32 atoms, 4×4×4 k-mesh): 45 min on 16 vCPUs (AMD EPYC).", "r²SCAN single point (8 atoms, 256 k-points): 4 s on 4 vCPUs (AMD EPYC).", "r²SCAN ΔSCF core-level binding energy from a ground state and a spin-polarised core-hole run (32 atoms, 4×4×4 k-mesh): 19 s on 16 vCPUs (AMD EPYC).", "Together these used 12 vCPU-hours."]}}